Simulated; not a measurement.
{"formula": "NbW5", "space_group": "Cmmm", "property": "surface energy and work function", "of": {"face": "(1 1 0)", "terminations": ["Nb, with W at 0.68 Å beneath it as cut", "W, with W at 0.67 Å, W at 1.35 Å, W at 2.04 Å and W at 2.71 Å beneath it as cut"]}, "method": {"name": "r²SCAN on a slab", "program": "dft", "known_error": "In our r²SCAN tests, work functions were 0.2 eV too low on average and up to 0.7 (37 faces of 16 crystals), and five elements' mean surface energies within 21% of measurement; compounds' are untested."}, "notes": ["The surface stress is rough: in our test on one face of a metal, it went from 0.8 to 1.9 N/m with the mesh and the thickness.", "The cut breaks 37.8 W–W (2.74 to 3.21 Å) and 29.4 Nb–W (2.77 to 3.19 Å) bonds per nm², for the two new faces together.", "The slab's two sides differ, so its energy and stress are their means, and any pair of numbers is in the order of the terminations.", "The slab is bare and stoichiometric. A learned potential (PET-OMat) chose its cut and starting positions, from which r²SCAN relaxed it, with its middle held. A reconstruction may have been missed, and no other thickness was tried.", "The values leave out spin–orbit coupling."], "values": {"mean_surface_energy_J_per_m2": 3.64, "work_function_eV": [3.63, 4.23], "mean_tensile_surface_stress_averaged_over_directions_N_per_m": 3.4, "outer_atoms_move_out_from_slab_middle_A": [{"Nb": -0.15}, {"W": -0.25}]}, "structure": {"cell": {"a": 4.507, "b": 9.567, "c": 4.507}, "sites": [["Nb", "2a", 0, 0, 0], ["W", "2c", 0.5, 0, 0.5], ["W", "4i", 0, 0.3316, 0], ["W", "4j", 0, 0.1678, 0.5]], "relaxed_in": "r²SCAN", "starting_structure": "a calculated one from the Alexandria database", "slab": {"atoms": 24, "thickness_A": 16.3, "surface_cell": {"a": 4.51, "b": 5.29, "gamma": 90.0}}}, "ground_state": {"method": "r²SCAN", "program": "dft", "energy_above_hull_meV_per_atom": 0, "magnetic_order": "none"}, "notes_on_the_results": {"notes": ["Another cut of this face gives 3.66 J/m²."]}, "run_times": {"this_property": ["The learned potential PET-OMat, first guess at the structure, which DFT may not use (6 atoms): 8 s on 4 vCPUs (Intel Xeon).", "The learned potential PET-OMat, screening and relaxations of candidate slabs, 4 runs (at most 112 atoms): from 27 s (1 face) to 1.9 min (14 faces) on 16 vCPUs, summing to 3.6 min.", "r²SCAN relaxation in a fixed cell, 6 runs (cell with vacuum): from 41 s (18 atoms, 64 k-points, 6 steps) to 2.8 min (36 atoms, 32 k-points, 8 steps) on 16 vCPUs (Intel Xeon), summing to 9.5 min.", "r²SCAN single point, 11 runs: from 11 s (6 atoms, 2,112 k-points) to 3.2 min (36 atoms, 72 k-points, cell with vacuum) on 16 vCPUs (Intel Xeon), summing to 14 min.", "r²SCAN single point (6 atoms, 2,016 k-points): 62 s on 4 vCPUs (Intel Xeon).", "Together these used 7.2 vCPU-hours.", "These runs were for 6 cuts of its faces together."]}}